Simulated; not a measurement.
{"formula": "La4NiBi2", "space_group": "I4/mmm", "property": "Bader charges", "method": {"name": "r²SCAN+rVV10, with Bader's analysis of the density", "program": "our DFT code", "known_error": "In our tests on over 100 crystals, our DFT code's and VASP's mean charges of an element differed by 0.01 e in the median, and by about 0.3 e at most, in perchlorates, where our DFT code's match a calculation with all the electrons."}, "notes": ["Sites are numbered by element in the order of the structure's list, and are given only where an element's atoms differ by 0.05 e or more.", "A Bader charge is not an oxidation state: in a salt it's usually smaller, and in an alloy it also counts how the atoms share the space.", "Our own script averages the atoms' charges, and gives any maximum of the density on a bond between two like atoms of a non-metal or metalloid to those atoms.", "Electrons between the atoms, as in an electride, count as an atom's unless the density has a maximum there.", "The values leave out spin–orbit coupling."], "structure": {"cell": {"a": 5.061, "c": 17.795}, "sites": [["La", "4c", 0, 0.5, 0], ["La", "4e", 0, 0, 0.1723], ["Ni", "2a", 0, 0, 0], ["Bi", "4e", 0, 0, 0.3602]], "relaxed_in": "r²SCAN+rVV10", "starting_structure": "a calculated one from the Alexandria database"}, "values": {"mean_charges_e": {"La": 1.26, "Ni": -1.47, "Bi": -1.78}, "charges_of_unlike_sites_e": {"La1": 1.09, "La2": 1.42}, "mean_basin_volumes_Å3": {"La": 26.4, "Ni": 21.1, "Bi": 50.7}}, "ground_state": {"method": "r²SCAN+rVV10", "program": "our DFT code", "energy_above_hull_meV_per_atom": 68, "magnetic_order": "none"}, "run_times": {"this_property": ["Our DFT code, r²SCAN+rVV10 single point with Bader charges (7 atoms, 392 k-points): 19 s on 4 vCPUs (AMD EPYC)."]}}